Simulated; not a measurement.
{"formula": "Gd2BiO2", "space_group": "I4/mmm", "property": "electric field gradients and quadrupole couplings", "method": {"name": "r²SCAN", "program": "dft", "known_error": "In our tests on 74 crystals, none a known magnet or with a U, 83 quadrupole couplings lay typically 10% from the measured ones, but small ones can be far off, and in four salts with nearly degenerate d orbitals Fe's Mössbauer splittings were mostly 1.6 to 3 times too large."}, "notes": ["The gradients are for atoms at rest. Vzz is the tensor's principal value of largest size. A coupling is the size of eQVzz/h, for the isotope's tabulated quadrupole moment Q (Stone, IAEA, INDC(NDS)-0833, 2021, and for Bi arXiv:2503.19488). The gradients are calculated with harder PAW data than usual, which can change the gradients at elements other than Bi by about a tenth.", "Spin–orbit coupling is left out, which can move the gradients at and beside Gd and Bi. In our tests it moved some heavy elements' by next to nothing, and Bi's in Bi₂Se₃ by over half.", "The gradient at Gd is less sure than the known error says: in our tests on three metals, Gd's was 0.4 to 1.6 times the measured one.", "The gradients are those of the magnetic state, whose order, uneven filling of the orbitals or slight distortion can give a site a gradient or an asymmetry that the structure's symmetry forbids. Where it makes a site's atoms differ, the largest is given. An NQR line leaves out the hyperfine field of that order, which would split it.", "The remaining notes are on the crystal's structure and ground state.", "Without a U, r²SCAN can turn an insulating oxide or halide with moments into a metal.", "r²SCAN can choose the wrong magnetic order in a metal."], "caution": "Some of these results are doubtful; see the notes after them.", "values": {"sites": {"Gd": {"Vzz_1e21_V_per_m2": 9.74, "asymmetry": 0.0, "isotope": "155Gd", "quadrupole_coupling_size_MHz": 299, "highest_NQR_line_MHz": 150}, "Bi": {"Vzz_1e21_V_per_m2": -80.4, "asymmetry": 0.0, "Vzz_axis": "along c", "isotope": "209Bi", "quadrupole_coupling_size_MHz": 820, "highest_NQR_line_MHz": 137}, "O": {"Vzz_1e21_V_per_m2": 0.84, "asymmetry": 0.03, "isotope": "17O", "quadrupole_coupling_size_MHz": 0.522, "highest_NQR_line_MHz": 0.157}}}, "structure": {"cell": {"a": 3.909, "c": 13.64}, "sites": [["Gd", "4e", 0, 0, 0.3335], ["Bi", "2a", 0, 0, 0], ["O", "4d", 0, 0.5, 0.25]], "relaxed_in": "r²SCAN", "starting_structure": "a calculated one from the Materials Project"}, "ground_state": {"method": "r²SCAN", "program": "dft", "energy_above_hull_meV_per_atom": 0, "magnetic_order": "antiferromagnetic"}, "notes_on_the_results": {"notes": ["By Löwdin's projections, Bi's p orbital along the axis of Vzz holds 1.46 electrons, and the two across it 1.16 each on average. These counts move charge from anions to cations, so they compare only between sites with like neighbours, and to about 0.03 electron. They can explain a change of tens of percent in a gradient, but no smaller one.", "At Gd and O, a coarser mesh of k-points may change the gradient by up to a quarter, or by 0.04 × 10²¹ V/m² where it is small."]}, "run_times": {"this_property": ["r²SCAN single point with electric field gradients, 2 runs (10 atoms, spin-polarised, 800 eV cutoff): 1.8 min (864 k-points) and 3.9 min (1,944 k-points) on 16 vCPUs (AMD EPYC).", "r²SCAN single point (10 atoms, 512 k-points, spin-polarised): 38 s on 16 vCPUs (AMD EPYC).", "Together these used 1.7 vCPU-hours."]}}